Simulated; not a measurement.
{"subject": "Diffusion of one W adatom on W(110) with Cr in a quarter of its top layer", "series": ["Adatoms on W(110) with Cr in a quarter of its top layer, in which the adatom changes", "W adatoms on W(110), with a solute in a quarter of its top layer, in which the solute changes"], "substrate": "The cell has Cr₄W₆₀ and one adatom, in 10.93 × 10.93 Å at 109°, and is 22.2 Å high. It was cut from the bcc crystal (a = 3.154 Å in PBEsol), with close-packed rows along x, and its lowest 32 atoms are held. The added element's arrangement is a chosen model, p(2×2), and wasn't compared with others, such as mixed, clustered or misfitted ones. The clean slab was relaxed in each semilocal method, also from one random shake, which found nothing lower by over 0.02 eV. No other reconstruction was tried, whatever the real face does.", "method": {"PBEsol": "Plane-wave PAW in the DFT code, with a cutoff of 420 eV (the middle of a smooth one), 3 × 3 k-points centred on Γ, Gaussian smearing of 0.15 eV extrapolated to zero, and a dipole correction. Sites and saddles were run without spin, unless a test of each found a lower magnetic state. Each site and saddle is converged to 0.03 eV/Å on DFT's own forces, and each saddle's DFT curvature along its path is negative or nearly zero, unless a doubt says otherwise. Forces had an SCF tolerance of 1e-6 eV an atom, which is looser than the default. Each energy had the default, and the program's search for lower electronic states. In a magnetic slab that search keeps the order of the slab's moments.", "r²SCAN+rVV10": "Converged in the same way at its own lattice constant (+0.2%), with a cutoff of 510 eV. Its points began at PBEsol's, and it had no search of its own for other sites or paths.", "RPBE": "Converged in the same way at its own lattice constant (+1.4%), with a cutoff of 420 eV. Its points began at PBEsol's, and it had no search of its own for other sites or paths.", "search": "The learned potential PET-OMat-S v1.0.0, corrected to this case's 20 PBEsol points, proposed the structures. From 14 unlike places it found 2 sites and traced 5 paths between sites, and 3 exchanges with one surface atom, of which DFT followed the lowest if it came within about 0.6 eV of the hops. Every energy here is DFT's, but which sites a saddle joins, and the stability of each point in other directions, rest on that corrected potential. An exchange that DFT didn't follow can still end far below the adatom's lowest site.", "left_out": "The energies have no zero-point or thermal part, and no spin–orbit coupling. The cell is neutral, and the surface has no defects but those named."}, "known_errors": ["No measurement on a strained, capped, alloyed or partly covered metal was compared. Against 87 measured barriers on flat faces, mostly of metals, r²SCAN+rVV10's median error is 26% (0.08 eV), more often too high than too low, which misses our mark of 20%. Between cases that share an adatom or a substrate and differ by over 0.1 eV, it has the right order in 169 of 186 pairs, with a mean error of 47% of the mean difference. The measurements have errors too, and those of different laboratories sometimes differ severalfold. On the 67 that all three have, the median errors are 25% in r²SCAN+rVV10, 26% in PBEsol and 19% in RPBE.", "Against 26 measured adsorption energies of metal atoms, nearly all on metals, r²SCAN+rVV10's median error is 26% (0.53 eV; always guessing the measured median gives 15%), and it binds too strongly in 21. That misses our mark of 10%.", "A harder search from other starts, begun on another potential, was made for 24 random cases of this sort. It changed none of 31 barriers by over 0.03 eV, and 2 more had a value in only one of the searches. Rearranged structures are only met by chance, and it met one over 0.1 eV below the usual search's lowest in 1 of those cases. In one its lowest site was 1.6 eV (20%) higher.", "In 15 random cases on flat metals, two more layers with a finer k-mesh and more vacuum changed barriers by a mean of 0.01 eV (2% of their mean size) and at most 0.03 eV, and adsorption energies by a mean of 0.04 eV (1% or less of their mean size) and at most 0.14 eV. In 1 case the larger cell gave no barrier. In one more the two cells' lowest sites were unlike structures, 2.8 eV apart.", "In 11 random cases on flat metals, a wider cell changed barriers by a mean of 0.01 eV (3% of their mean size) and at most 0.07 eV, and adsorption energies by a mean of 0.04 eV (1% of their mean size) and at most 0.11 eV. In one more the two cells' lowest sites were unlike structures, 1.1 eV apart."], "meanings": "An adsorption energy is from the clean slab and the free atom, and is negative where the atom binds. A barrier for hopping is the highest saddle on the lowest route that was found from the adatom's lowest site to a copy of it, less that site's energy. A structure counts as rearranged, and not as a site, if an atom of the slab has left its place, or if the adatom lies over 2 Å below where it would touch the slab from above (by covalent radii).", "doubts": ["Some of these results are doubtful; see the notes after them."], "energies_eV": {"barrier for hopping, in the easiest direction": {"PBEsol": 1.559, "r²SCAN+rVV10": 1.378, "RPBE": 1.386}, "adsorption energy": {"PBEsol": -8.108, "r²SCAN+rVV10": -7.13, "RPBE": -6.749}}, "agreement_between_methods": ["The barrier for hopping spans 0.181 eV among these 3 methods, or 13% of their mean size.", "The adsorption energy spans 1.359 eV among these 3 methods, or 19% of their mean size.", "They agree on the sign of each energy that more than one of them gives."], "rates_per_second": {"about": "At 25, 100, 250 and 400 °C, for crossing one copy of that saddle from the site that its barrier counts from, by transition-state theory with no tunnelling or recrossing. Every method takes PBEsol's prefactors, which treat the adatom alone, on a held slab, as a quantum harmonic oscillator. The prefactors haven't been checked against measurements, and an error of 0.1 eV in a barrier changes a rate 49-fold at 25 °C and 5.6-fold at 400 °C.", "hopping, in the easiest direction": {"prefactor": "1.8e12, 1.8e12, 1.8e12, 1.8e12 (from vibrations of 2.0, 3.3 and 5.5 THz at the site, and 3.5 and 5.8 THz across the saddle)", "PBEsol": "8.0e-15, 1.6e-9, 1.7e-3, 3.8e0", "r²SCAN+rVV10": "9.1e-12, 4.4e-7, 9.5e-2, 8.6e1", "RPBE": "6.7e-12, 3.4e-7, 8.0e-2, 7.5e1", "fastest_over_slowest": "1.1e3, 2.8e2, 55, 23"}}, "routes_in_PBEsol": {"barrier for hopping, in the easiest direction": "Routes of this height span the whole plane. On the corrected potential one of them has 2 moves, of 3.7 and 1.8 Å, and advances by (1.8, -5.2) Å."}, "sites_and_saddles_in_PBEsol": {"lowest site": {"place": "0.3 Å from a long bridge (the lattice's own site)", "nearest_neighbours_A": "1 Cr at 2.25, 1 W at 2.50, 2 W at 2.71", "height_over_the_clean_slab's_outermost_atom_A": 1.67, "most_displaced_atom_of_the_slab": "W, by 0.10 Å", "adatom's_Bader_charge_e": -0.2, "adatom's_Hirshfeld_moment_muB": 0.0, "change_in_the_work_function_eV": -0.39, "atoms_around_the_adatom_A": "W 0.00 0.00 0.00; Cr -0.78 -1.10 -1.80; W 1.08 1.52 -1.66; W -1.64 1.47 -1.58; W 1.93 -1.06 -1.58; W 0.15 0.22 -3.82; W 0.16 -3.65 -1.66; W -3.50 -1.06 -1.66"}, "saddle of the hop": {"energy_over_the_lowest_site_eV": 1.559, "place": "a short bridge", "nearest_neighbours_A": "2 W at 2.38", "height_over_the_clean_slab's_outermost_atom_A": 1.87, "most_displaced_atom_of_the_slab": "Cr, by 0.12 Å", "adatom's_Bader_charge_e": -0.15, "adatom's_Hirshfeld_moment_muB": 0.0, "change_in_the_work_function_eV": -0.38, "adatom's_rough_share_of_the_motion_along_the_path": 0.94, "atoms_around_the_adatom_A": "W 0.00 0.00 0.00; W -0.40 1.39 -1.89; W 0.53 -1.38 -1.87; Cr -2.16 -1.23 -1.91; W 2.29 1.22 -1.78; W -3.12 1.31 -1.83; Cr 3.29 -1.32 -1.96"}, "other site 1": {"energy_over_the_lowest_site_eV": 0.456, "place": "a threefold site", "nearest_neighbours_A": "1 Cr at 2.27, 2 W at 2.50", "height_over_the_clean_slab's_outermost_atom_A": 1.72, "most_displaced_atom_of_the_slab": "Cr, by 0.09 Å", "adatom's_Bader_charge_e": -0.14, "adatom's_Hirshfeld_moment_muB": 0.0, "change_in_the_work_function_eV": -0.35, "atoms_around_the_adatom_A": "W 0.00 0.00 0.00; Cr 1.14 -0.80 -1.78; W -1.65 -0.78 -1.71; W 0.19 1.82 -1.71; W -2.54 1.80 -1.67; W -0.72 -3.34 -1.70; W 2.92 1.80 -1.70; W -0.73 0.52 -3.88"}}, "clean_surface": {"work_function_eV": {"PBEsol": 4.81, "r²SCAN+rVV10": 4.91, "RPBE": 4.58}, "top_layer's_d_band_centre_from_the_Fermi_level_eV": {"PBEsol": {"Cr": -0.05, "W": -0.0}}, "largest_Hirshfeld_moment_of_an_atom_muB": {"PBEsol": 0.0, "r²SCAN+rVV10": 2.65, "RPBE": 1.55}}, "free_atom": {"moment_muB": {"PBEsol": 6.0, "r²SCAN+rVV10": 6.0, "RPBE": 6.0}, "note": "Each is that method's lowest state, while the real atom has 4 unpaired electrons (by ASE's table)."}, "notes_on_the_results": {"doubts": ["The clean slab is magnetic in r²SCAN+rVV10 (up to 2.65 μB on an atom) and RPBE (up to 1.55 μB on an atom), but not in PBEsol. That magnetism may be an error of the functional, which its values then carry."]}, "run_times": ["r²SCAN+rVV10 relaxation of a bulk metal in the DFT code (1 atoms): 9 s on 8 vCPUs (AMD EPYC).", "r²SCAN+rVV10 relaxation of a clean slab (64 atoms): 578 s on 16 vCPUs (AMD EPYC).", "PBEsol relaxation of a bulk metal in the DFT code (1 atoms): 8 s on 8 vCPUs (AMD EPYC).", "PBEsol relaxation of a clean slab, 2 runs (64 atoms): 174 to 847 s each on 16 vCPUs (Intel Xeon).", "search for sites and paths on the learned potential PET-OMat-S v1.0.0 (65 atoms): 279 s on 8 vCPUs (AMD EPYC).", "PBEsol single points that steer the search in the DFT code, 6 runs (65 atoms): 85 to 310 s each on 16 vCPUs (AMD EPYC, AMD EPYC 9755, Intel Xeon 6975P-C).", "search for sites and paths on the learned potential PET-OMat-S v1.0.0, corrected to the DFT points so far, 3 runs (65 atoms): 243 to 310 s each on 8 vCPUs (AMD EPYC).", "PBEsol points that settle a minimum, and its search for lower states, in the DFT code, 2 runs (65 atoms): 305 to 645 s each on 16 vCPUs (AMD EPYC, Intel Xeon).", "PBEsol points that settle a saddle, and its search for lower states, in the DFT code (65 atoms): 393 s on 16 vCPUs (AMD EPYC).", "PBEsol single point of a clean slab, with the search for lower states, in the DFT code (64 atoms): 390 s on 16 vCPUs (AMD EPYC).", "PBEsol states of a free atom in the DFT code (1 atoms): 13 s on 8 vCPUs (AMD EPYC).", "PBEsol single points for the adatom's vibrations in the DFT code, 2 runs (65 atoms): 214 to 275 s each on 16 vCPUs (AMD EPYC 9755, Intel Xeon Platinum 8488C).", "r²SCAN+rVV10 single point of a clean slab, with the search for lower states, in the DFT code (64 atoms): 1,708 s on 16 vCPUs (Intel Xeon Platinum 8488C).", "r²SCAN+rVV10 states of a free atom in the DFT code (1 atoms): 32 s on 8 vCPUs (AMD EPYC).", "r²SCAN+rVV10 points that settle a minimum, and its search for lower states, in the DFT code (65 atoms): 917 s on 16 vCPUs (AMD EPYC).", "r²SCAN+rVV10 points that settle a saddle, and its search for lower states, in the DFT code (65 atoms): 925 s on 16 vCPUs (AMD EPYC).", "RPBE relaxation of a bulk metal in the DFT code (1 atoms): 7 s on 8 vCPUs (AMD EPYC).", "RPBE relaxation of a clean slab, 2 runs (64 atoms): 76 to 450 s each on 16 vCPUs (AMD EPYC, Intel Xeon 6975P-C).", "RPBE single point of a clean slab, with the search for lower states, in the DFT code (64 atoms): 443 s on 16 vCPUs (AMD EPYC).", "RPBE states of a free atom in the DFT code (1 atoms): 13 s on 8 vCPUs (AMD EPYC).", "RPBE points that settle a minimum, and its search for lower states, in the DFT code (65 atoms): 2,331 s on 16 vCPUs (Intel Xeon).", "RPBE points that settle a saddle, and its search for lower states, in the DFT code (65 atoms): 981 s on 16 vCPUs (Intel Xeon)."]}